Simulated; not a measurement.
{"formula": "C4H8Br4O2Sn", "space_group": "Pbcn", "property": "effective masses", "method": {"name": "r²SCAN+rVV10 without spin–orbit coupling or phonons, as the bare bands' conductivity masses, averaged over each edge's carriers at 300 K", "program": "The DFT code and BoltzTraP2 26.3.1", "known_error": "We have no test on bands as narrow as its holes', whose masses depend strongly on the functional, and whose real carriers often hop as small polarons, while in our tests the electrons' masses of 12 semiconductors were 8% off HSE06's."}, "notes": ["A carrier's mass is the harmonic mean over directions.", "The distance to the next band is the least at one k-point, among the states within 0.1 eV of the edge.", "Spin–orbit coupling on its heavy atoms can change the masses markedly.", "Coordinates of k are in the reciprocal axes of the conventional cell.", "The remaining notes are on the crystal's structure and ground state.", "The gap in r²SCAN+rVV10 is typically 20 to 30% too narrow, by our tests."], "caution": "Some of these results are doubtful; see the notes after them.", "structure": {"cell": {"a": 8.709, "b": 11.193, "c": 11.068}, "sites": [["Sn", "4c", 0, 0.2138, 0.25], ["H", "8d", 0.0212, 0.1223, 0.6244], ["H", "8d", 0.1487, 0.0477, 0.8237], ["H", "8d", 0.1921, 0.1528, 0.0203], ["H", "8d", 0.22, 0.0044, 0.5332], ["C", "8d", 0.0612, 0.0506, 0.8939], ["C", "8d", 0.1362, 0.0661, 0.0153], ["O", "8d", 0.0201, 0.0622, 0.1093], ["Br", "8d", 0.0155, 0.3608, 0.0768], ["Br", "8d", 0.213, 0.3234, 0.7714]], "relaxed_in": "r²SCAN+rVV10", "starting_structure": "a measured one from the Crystallography Open Database"}, "values": {"electron_mass_mₑ": 0.82, "electron_masses_by_direction_mₑ": {"along a": 0.49, "along c": 0.7, "along b": 4.6}, "electron_density_of_states_mass_mₑ": 1.1, "effective_density_of_conduction_states_at_300_K_per_cm3": 2.9e+19, "conduction_bottom_at": "Γ", "distance_to_the_next_conduction_band_eV": 0.0, "hole_mass_mₑ": 4.3, "hole_masses_by_direction_mₑ": {"along c": 1.8, "along a": 9.2, "along b": 26}, "hole_density_of_states_mass_mₑ": 9.4, "effective_density_of_valence_states_at_300_K_per_cm3": 7.3e+20, "valence_top_at": "zone-boundary point k = (0.5, 0.5, 0)", "distance_to_the_next_valence_band_eV": 0.0}, "ground_state": {"method": "r²SCAN+rVV10", "program": "dft", "energy_above_hull_meV_per_atom": 145, "magnetic_order": "none"}, "notes_on_the_results": {"notes": ["Two bands meet at the valence top, to within 5 meV.", "HSE06 puts the valence top at zone-boundary point k = (0.5, 0, 0), so the holes' masses may differ from these.", "A check of the slopes at some points suggests that the interpolation makes the holes about 8% too heavy."]}, "run_times": {"this_property": ["r²SCAN+rVV10 single point with band energies, 7 runs (76 atoms, 12 k-points): from 10 s (bands at 1 k-point) to 3.4 min (bands at 320 k-points) on 16 vCPUs (AMD EPYC), summing to 9.1 min.", "BoltzTraP2, band interpolation and Boltzmann transport (76 atoms, 20 bands, 355 irreducible k-points): 8 s on 4 vCPUs (AMD EPYC).", "Together these used 2.4 vCPU-hours."]}}